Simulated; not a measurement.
{"material": "amorphous Si₆₆Y₂₆Ti₈ oxide", "family": "silicate, aluminate and oxynitride glasses", "design": {"Al": 0, "Mg": 0, "Sr": 0, "La": 0, "Y": 26, "Sc": 0, "Ta": 0, "Ti": 8, "nitrogen": 0}, "nominal_atomic_percent": {"Si": 23.0, "Y": 9.06, "Ti": 2.79, "O": 65.16}, "method": "A learned potential (a NEP fitted to r²SCAN) cooled 16 melts of about 399 atoms from 3880 K at 7 K/ps in LAMMPS. Anions were kept from pairing in the melts, and any percentage of N in the name is of the anions. The densities and neighbours are the potential's, at 300 K, over the 16 that stayed amorphous. The mean coordination counts the anions around a cation, which lie within 2.1 Å of Si, 2.55 Å of Ti and 3 Å of Y. The neighbours are counted in the same way. The rest are means over small cells, which the potential quenched faster. r²SCAN in the DFT code relaxed the atoms without spin, in a cell whose volume the potential had set, and HSE06 was run on the result. A gap lies between a cell's highest filled and lowest empty levels at Γ, so tail and defect states count. The formation energy is from the elements' crystals and O₂ and N₂ molecules, with no correction. The quench is many orders of magnitude faster than any real melt's, and the glass has no hydrogen or pores, so a deposited film may be denser or lighter. This composition may crystallise or unmix when it is really melted.", "check_against_measurements": {"summary": "This method's density was compared with 56 measurements on bulk silicate, aluminate and oxynitride glasses, of which 23 were new after the potential's last refit. It was 4% low on average and 11% low at worst, in the only glass with Ta, and a change between two glasses was off by 3.7% (root mean square). Only one glass had Ti, and every one with nitrogen also had Mg, Sr, Sc, Y or La. The number density is the same quantity over the known mean mass, so it has the same errors. No deposited film was compared, and nor was any gap, formation energy or coordination number.", "properties": {"density": {"bar": "met", "least_change_taken_as_resolved": "8%"}, "number density": {"bar": "met", "least_change_taken_as_resolved": "8%"}}}, "density_g_per_cm3": {"mean": 3.034, "standard_error": 0.012}, "atoms_per_nm3": {"mean": 69.545, "standard_error": 0.282}, "mean_coordination": {"mean": 4.681, "standard_error": 0.01}, "formation_energy_ev_per_atom": {"mean": -3.151, "standard_error": 0.009}, "r2scan_gap_ev": {"mean": 3.677, "standard_error": 0.149}, "hse06_gap_ev": {"mean": 5.02, "standard_error": 0.162}, "each_glass_density_g_per_cm3": [2.961, 3.047, 3.02, 3.084, 3.113, 2.958, 3.002, 3.0, 2.983, 3.005, 3.056, 3.072, 3.045, 3.124, 3.037, 3.035], "neighbours": {"Si": {"O": {"number": 4.001, "distance_angstrom": 1.629}}, "Ti": {"O": {"number": 4.652, "distance_angstrom": 1.903}}, "Y": {"O": {"number": 6.415, "distance_angstrom": 2.366}}}, "small_cells": {"asked": 6, "relaxed": 6, "with_hse06": 6, "whose_relaxation_ended_early": 0, "with_crystalline_order": 0}, "run_times": ["a learned potential's quench at 7 K/ps in LAMMPS, 4 melts to a run, 4 runs (399 atoms): 3,564 to 4,751 s each on 4 vCPUs (AMD EPYC).", "a learned potential's quench of 6 small cells in LAMMPS (80 atoms): 233 s on 4 vCPUs (AMD EPYC).", "r²SCAN relaxation, 6 runs (78 to 83 atoms): 28 to 97 s each on 16 vCPUs (AMD EPYC, Intel Xeon).", "r²SCAN single point, 6 runs (78 to 83 atoms): 6 to 13 s each on 16 vCPUs (AMD EPYC, Intel Xeon).", "HSE06 single point, 6 runs (78 to 83 atoms): 13 to 38 s each on 16 vCPUs (AMD EPYC, Intel Xeon)."]}